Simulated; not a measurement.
{"formula": "Ba2Ca(BO3)2", "space_group": "C2/m", "property": "point defect", "of": {"defect": "N on O's site", "site": ["O", "8j", 0.0176, 0.2805, 0.2733]}, "method": {"name": "r²SCAN supercell at one k-point, searched from several starting structures in PBEsol, relaxed in VASP, given its energies by single points in our DFT code, corrected for its size, and set against HSE06's band edges", "program": "VASP 6.6.1 for the supercells' structures, with our DFT code for their energies, our DFT code for the band edges and the permittivity, and pydefect 0.10.1 for the correction", "known_error": "Twenty-four acceptors' levels were 0.26 eV from measured ones on average, and mostly too deep; formation energies were 0.5 eV off for Schottky and Frenkel pairs, nearly all in halides, and a like calculation of neutral oxygen vacancies was 0.8 eV off. All those tests but the oxygen vacancies' had VASP's energies for the supercells, and not our DFT code's. The cells weren't relaxed again in our DFT code, which would usually change the energies only slightly. A capture's relaxation and emission peak are more sensitive to that."}, "notes": ["Charges from +1 to −1 were calculated, in a supercell of 66 atoms whose images lie 9.7 Å apart. There, at one mean-value k-point, away from Γ, VASP relaxed twelve defect structures with PBEsol, and then, with r²SCAN, the best at each charge that the defect held. A relaxation stops, often at its first step in the second functional, once it is predicted to gain under 4 meV more in the first or 8 meV in the second, and that gain is counted. One that runs out of steps may have up to 50 meV left. The size correction (after Kumagai and Oba) uses a static permittivity of 10.9 to 13.0 by axis. Of two sites it is on the one that is lowest at a charge of −1, by 0.01 eV in PBEsol. Its other charges were started only there, and on another site its levels may differ.", "Each charge's spin was chosen at a k-point that splits degenerate levels, and in PBEsol unless another came close there, so a higher one may be the true one. Only the nearest neighbours are listed, so longer bonds may be left out. HSE06 often makes so wide a gap too narrow, by a few tenths of an eV or, in the widest, by over 2 eV, so levels may lie further from one edge or both than is given, and one just inside the true gap may be missed. The edges' error also passes into the formation energies of charged states, and of those with a shallow or localised carrier.", "The remaining notes are on the crystal's structure and ground state.", "The gap in r²SCAN is typically 20 to 30% too narrow, by our tests."], "structure": {"cell": {"a": 9.674, "b": 5.446, "c": 6.64, "beta": 119.52}, "sites": [["Ba", "4i", 0.2115, 0, 0.6843], ["Ca", "2a", 0, 0, 0], ["B", "4i", 0.4371, 0, 0.2449], ["O", "4i", 0.2771, 0, 0.1763], ["O", "8j", 0.0176, 0.2805, 0.2733]], "relaxed_in": "r²SCAN", "starting_structure": "a measured one from the Crystallography Open Database"}, "values": {"host_band_gap_eV": 5.9, "stable_charges": [1, 0, -1], "transition_levels": [{"charges": "+1/0", "above_valence_band_eV": null, "below_conduction_band_eV": null}, {"charges": "0/-1", "above_valence_band_eV": 2.85, "below_conduction_band_eV": 3.04}], "formation_energy_with_fermi_level_at_valence_band_top_eV": {"+1": null, "0": 1.91, "-1": 4.76}, "formation_energy_with_fermi_level_in_mid_gap_eV": 1.81, "growth_for_these_energies": {"favours_the_defect": "most", "chemical_potentials_from_elements_at_0_K_eV": {"N": -1.03, "O": -4.25}, "in_equilibrium_with": ["N₂ gas at 1000 K and 1 bar", "solid CaO from the Materials Project", "solid BaBON (structure by analogy)"]}, "unpaired_electrons": {"+1": null, "0": 1, "-1": 0}, "capture_of_a_carrier": {"charge_before": 0, "captures": "electron", "zero_phonon_line_eV": 3.04, "relaxation_energy_eV": 1.01, "mean_phonon_energy_meV": 79, "huang_rhys_factor": 12.8, "classical_barrier_to_nonradiative_capture_eV": 1.02, "emission_peak_if_radiative_eV": 2.03, "emission_width_at_300_K_eV": 0.7}}, "ground_state": {"method": "r²SCAN", "program": "our DFT code", "energy_above_hull_meV_per_atom": 0, "magnetic_order": "none"}, "notes_on_the_results": {"notes": ["Aligned by the mean electrostatic potential, HSE06's valence-band top lies 0.82 eV below r²SCAN's, and its conduction-band bottom 0.34 eV above r²SCAN's, whose gap is 4.73 eV with the supercell's settings. Unless it is said below, a deep level stays put while those edges move, so its depth changes by that edge's shift.", "The formation energies and levels are from single points in our DFT code with r²SCAN, at the same k-point, on the structures that VASP relaxed: the perfect cell's and the defect's at charges of +1, 0 and −1. The elements' energies are our DFT code's too, as the chemical potentials are. The structures, the spins, the orbitals that decide which states count and the relaxation that follows a capture are VASP's. So are r²SCAN's own gap and band edges above.", "At a charge of −1, it has 1 B at 1.41 Å, where O had 1 B at 1.39 Å. At a charge of 0, with one unpaired electron and 75% of the atoms' spin on one N, it has 1 B at 1.43 Å, where O had 1 B at 1.39 Å. At a charge of +1, with two unpaired electrons and 69% of the atoms' spin on one N, it has 1 B at 1.48 Å, where O had 1 B at 1.39 Å.", "At a charge of 0 the defect can capture an electron from the conduction-band bottom, which frees 3.04 eV. The atoms then move, by 2.9 amu^½ Å in mass-weighted distance, and give 1.01 eV to phonons, so the emission peaks at 2.03 eV. Of that relaxation, 0.43 eV is the correction for the cell's size, mostly for the ions' polarisation beyond it. The motion and its forces are only those within the cell. By the forces that set off that motion, the phonons' mean energy is 79 meV, and so the Huang–Rhys factor is 13. That makes the band 0.67 eV wide at half its height in the cold, and 0.70 eV at 300 K. The two states' parabolas cross 1.0 eV up, which is the classical barrier to capture without light. Any error in HSE06's gap passes into these energies. Stiff modes rule the phonons' mean energy, so the Huang–Rhys factor is a lower bound. In our tests in GaN, this method's emission peaks were 0.15 to 0.9 eV too low.", "N₂ and O₂ are taken as no richer than at 1000 K and 1 bar, and all else is at 0 K. With the Fermi level less than 1.14 eV below the conduction-band bottom its energy is below zero, so it would form until it had pushed the Fermi level back.", "With two or more holes, this defect may have a lower structure than the search found, since the atoms around it can then bond or move in more ways than were tried. So the values that this is likeliest to change aren't given, and the others are for the structures that were found."]}, "run_times": {"this_property": ["Our DFT code, r²SCAN single point, 5 runs: from 13 s (11 atoms, 60 k-points) to 38 s (66 atoms, 1 k-point, spin-polarised, charged cell) on 4 vCPUs, summing to 2.3 min.", "Our DFT code, HSE06 single point (11 atoms, 36 k-points): 19 s on 16 vCPUs (AMD EPYC).", "Our DFT code, r²SCAN single point with band energies (11 atoms, 135 k-points, bands at 4 k-points): 17 s on 4 vCPUs (AMD EPYC).", "Our DFT code, r²SCAN DFPT Γ-point phonons, permittivity and Born charges with their ground state (11 atoms, 60 k-points, further k-points of its own for the field's response): 18 s on 16 vCPUs (AMD EPYC).", "pydefect, finite-size charge corrections, 13 runs: 2 to 4 s each on 4 vCPUs, summing to 32 s.", "Its runs, timed or not, include those on the perfect crystal, and any on an element, but not those behind its hull of competing phases."]}}